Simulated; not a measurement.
{"formula": "SrMgSi2O6", "space_group": "C2/c", "property": "elastic stiffness", "method": {"name": "r²SCAN, from the stresses under small strains with the atoms relaxed, at 0 K", "program": "dft", "known_error": "In our tests of r²SCAN on semiconductors and insulators without moments, the bulk modulus was typically 6% from the measured one (167 crystals), and the shear modulus 4%, mostly too high (57)."}, "notes": ["The remaining notes are on the crystal's structure and ground state.", "The gap in r²SCAN is typically 20 to 30% too narrow, by our tests."], "caution": "Some of these results are doubtful; see the notes after them.", "values": {"bulk_modulus_GPa": null, "shear_modulus_GPa": null, "young_modulus_GPa": null, "poisson_ratio": null, "elastically_stable": null, "elastic_constants_GPa": null, "density_g_per_cm3": 3.25}, "structure": {"cell": {"a": 10.059, "b": 10.295, "c": 5.567, "beta": 110.41}, "sites": [["Sr", "4e", 0, 0.1116, 0.25], ["Mg", "4e", 0, 0.7605, 0.25], ["Si", "8f", 0.1983, 0.4199, 0.1828], ["O", "8f", 0.1058, 0.2908, 0.0946], ["O", "8f", 0.1308, 0.1021, 0.7092], ["O", "8f", 0.1625, 0.4868, 0.4246]], "relaxed_in": "r²SCAN", "starting_structure": "a calculated one from the Alexandria database"}, "ground_state": {"method": "r²SCAN", "program": "dft", "energy_above_hull_meV_per_atom": 114, "magnetic_order": "none"}, "notes_on_the_results": {"notes": ["A strain of about 1% moves atoms by up to 0.29 Å, too far for the stresses to be taken as linear in it, so there are no reliable elastic constants. The crystal is very soft along that motion, or unstable. Atoms of the site Sr move furthest, one of them roughly along a, under the strain ε₂ = −1%, ε₄ = +1.5% (x along a and y in the plane of a and b).", "A linear fit to the stresses all the same gives, in GPa, C₁₁ = 92.6, C₁₂ = 63.5, C₁₃ = 40.9, C₂₂ = 125, C₂₃ = 76.8, C₃₃ = 273, C₄₄ = −29.9, C₅₅ = 33.7, C₆₆ = −30.7, C₁₅ = 15.6, C₂₅ = 7.4, C₃₅ = 18.3, C₄₆ = 99.0 (atoms relaxed under strains of about 1%, x along a and y in the plane of a and b). By those the crystal would be mechanically unstable, but such a fit can't show that it is. These numbers may be far off, and don't count as results.", "The remaining notes are on the crystal's structure and ground state.", "The crystal lies 114 meV per atom above another structure of this formula, one from our own calculations in space group C2/c too but with its atoms arranged differently."]}, "run_times": {"this_property": ["r²SCAN relaxation in a fixed cell for the elastic constants, 8 runs (20 atoms, 75 k-points): from 10 s (5 steps) to 22 s (7 steps) on 16 vCPUs, summing to 2.3 min."]}}